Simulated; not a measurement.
{"formula": "Sc4GaGeO", "space_group": "Cmcm", "property": "electric field gradients and quadrupole couplings", "method": {"name": "r²SCAN", "program": "dft", "known_error": "In our tests on 74 crystals, none a known magnet or with a U, 83 quadrupole couplings lay typically 10% from the measured ones, but small ones can be far off, and in four salts with nearly degenerate d orbitals Fe's Mössbauer splittings were mostly 1.6 to 3 times too large."}, "notes": ["The gradients are for atoms at rest. Vzz is the tensor's principal value of largest size. A coupling is the size of eQVzz/h, for the isotope's tabulated quadrupole moment Q (Stone, IAEA, INDC(NDS)-0833, 2021). A site's number counts its element's sites in the structure's order.", "The gradients are those of the magnetic state, whose order, uneven filling of the orbitals or slight distortion can give a site a gradient or an asymmetry that the structure's symmetry forbids. Where it makes a site's atoms differ, the largest is given. An NQR line leaves out the hyperfine field of that order, which would split it."], "caution": "Some of these results are doubtful; see the notes after them.", "values": {"sites": {"Sc1": {"Vzz_1e21_V_per_m2": 0.59, "asymmetry": 0.51, "isotope": "45Sc", "quadrupole_coupling_size_MHz": 3.12, "highest_NQR_line_MHz": 0.651}, "Sc2": {"Vzz_1e21_V_per_m2": 0.82, "asymmetry": 0.62, "isotope": "45Sc", "quadrupole_coupling_size_MHz": 4.36, "highest_NQR_line_MHz": 0.897}, "Sc3": {"Vzz_1e21_V_per_m2": -4.21, "asymmetry": 0.36, "isotope": "45Sc", "quadrupole_coupling_size_MHz": 22.4, "highest_NQR_line_MHz": 4.73}, "Ga": {"Vzz_1e21_V_per_m2": -2.71, "asymmetry": 0.01, "Vzz_axis": "along b (towards a neighbouring Sc)", "isotope": "69Ga", "quadrupole_coupling_size_MHz": 11.2, "highest_NQR_line_MHz": 5.6}, "Ge": {"Vzz_1e21_V_per_m2": -3.91, "asymmetry": 0.03, "isotope": "73Ge", "quadrupole_coupling_size_MHz": 18.6, "highest_NQR_line_MHz": 3.09}, "O": {"Vzz_1e21_V_per_m2": 3.8, "asymmetry": 0.01, "isotope": "17O", "quadrupole_coupling_size_MHz": 2.35, "highest_NQR_line_MHz": 0.706}}}, "structure": {"cell": {"a": 5.904, "b": 14.685, "c": 5.904}, "sites": [["Sc", "4c", 0, 0.0793, 0.25], ["Sc", "4c", 0, 0.4204, 0.25], ["Sc", "8d", 0.25, 0.25, 0], ["Ga", "4c", 0, 0.6116, 0.25], ["Ge", "4c", 0, 0.8879, 0.25], ["O", "4c", 0, 0.2522, 0.25]], "relaxed_in": "r²SCAN", "starting_structure": "a calculated one from the Alexandria database"}, "ground_state": {"method": "r²SCAN", "program": "dft", "energy_above_hull_meV_per_atom": 74, "magnetic_order": "ferromagnetic"}, "notes_on_the_results": {"notes": ["By Löwdin's projections, Ga's p orbital along the axis of Vzz holds 1.04 electrons, and the two across it 0.98 each on average. These counts move charge from anions to cations, so they compare only between sites with like neighbours, and to about 0.03 electron. In our tests an imbalance of under 0.2 electron followed the gradient poorly.", "At Sc1, Sc2, Sc3, Ge and O, a coarser mesh of k-points may change the gradient by up to a quarter, or by 0.04 × 10²¹ V/m² where it is small.", "The remaining notes are on the crystal's structure and ground state.", "DFT often gives a metal weak moments that the real one lacks, so this one's may not be real."]}, "run_times": {"this_property": ["r²SCAN single point with electric field gradients, 2 runs (14 atoms, spin-polarised): 60 s (420 k-points) and 65 s (864 k-points) on 16 vCPUs.", "r²SCAN single point (14 atoms, 420 k-points, spin-polarised): 43 s on 16 vCPUs (AMD EPYC).", "Together these used 45 vCPU-minutes."]}}